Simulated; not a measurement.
{"formula": "C34H8Cu4F20", "space_group": "P-1", "property": "orbital make-up of the electronic states", "method": {"name": "r²SCAN+rVV10, with Löwdin's projections of the states", "program": "our DFT code", "known_error": "In our tests on 61 crystals, our DFT code and VASP agreed within 0.05 eV on a centre and 1 point on a share nine times in ten, but another choice of orbitals often changes a share by 10 to 60% of itself, and typically moves a centre by 0.1 eV, or by 0.3 for an early metal's d and 0.7 for a metal's p."}, "notes": ["Our DFT code projects the states on free atoms' orbitals, made orthogonal by Löwdin's method, and our own script averages over energy, so counts and shares are approximate.", "A shell's centre is the mean energy of the middle 80% of its filled states, over all its element's atoms, and its marks are the means around their 10% and 90% points. Its count includes its share of the bonds, so a formally empty shell has one too.", "Energies are from the valence-band top, and states are counted down to −12 eV. A shell may have gaps between its marks, so its centre is a mean and needn't be a level. Weight in a distant band can pull a mark far out, and the centre too.", "The shares of the highest filled and the lowest empty state are means over any states that are degenerate with them. Those within 0.3 eV can differ, since a flatter band nearby can outweigh that state.", "The rest of the states lies in shells that aren't named, such as most elements' outer s, or in no orbital, as between the atoms. Most metals' empty p shells aren't projected on, so their neighbours' counts and shares take in part of that weight.", "The remaining notes are on the crystal's structure and ground state.", "r²SCAN+rVV10 puts Cu's and Ag's filled d levels too high, so such a compound's gap is typically 0.6 to 1.1 eV too narrow, and can close."], "caution": "Some of these results are doubtful; see the notes after them.", "values": {"filled_shells": {"Cu 3d": {"electrons_per_atom": 9.7, "centre_eV": -1.58, "lower_mark_eV": -3.1, "upper_mark_eV": -0.6}, "C 2p": {"electrons_per_atom": 2.5, "centre_eV": -5.87, "lower_mark_eV": -10.5, "upper_mark_eV": -1.4}, "H 1s": {"electrons_per_atom": 0.7, "centre_eV": -6.51, "lower_mark_eV": -10.6, "upper_mark_eV": -3.6}, "F 2p": {"electrons_per_atom": 5.1, "centre_eV": -6.83, "lower_mark_eV": -9.8, "upper_mark_eV": -4.0}}, "shares_within_0.3_eV_of_the_valence_band_top_percent": {"Cu 3d": 53, "C 2p": 38, "F 2p": 6, "the rest": 4}, "shares_within_0.3_eV_of_the_conduction_band_bottom_percent": {"C 2p": 83, "Cu 3d": 2, "F 2p": 1, "the rest": 13}, "shares_of_the_highest_filled_state_percent": {"Cu 3d": 51, "C 2p": 39, "F 2p": 6, "the rest": 4}, "shares_of_the_lowest_empty_state_percent": {"C 2p": 77, "Cu 3d": 3, "F 2p": 2, "the rest": 18}}, "structure": {"cell": {"a": 9.113, "b": 9.06, "c": 10.537, "alpha": 70.21, "beta": 71.55, "gamma": 73.14}, "sites": [["Cu", "2i", 0.018, 0.4436, 0.1218], ["Cu", "2i", 0.1738, 0.3121, 0.9402], ["C", "2i", 0.0861, 0.3616, 0.6824], ["C", "2i", 0.1222, 0.1138, 0.2312], ["C", "2i", 0.1378, 0.3755, 0.5413], ["C", "2i", 0.1405, 0.4357, 0.7505], ["C", "2i", 0.1825, 0.0156, 0.3438], ["C", "2i", 0.1851, 0.2445, 0.1366], ["C", "2i", 0.2433, 0.4749, 0.4597], ["C", "2i", 0.2482, 0.5326, 0.6632], ["C", "2i", 0.2699, 0.9088, 0.9851], ["C", "2i", 0.2899, 0.0466, 0.8731], ["C", "2i", 0.2979, 0.5548, 0.521], ["C", "2i", 0.3117, 0.0468, 0.3654], ["C", "2i", 0.3154, 0.2702, 0.1635], ["C", "2i", 0.367, 0.8526, 0.0753], ["C", "2i", 0.3796, 0.1745, 0.2742], ["C", "2i", 0.4068, 0.1276, 0.8533], ["C", "2i", 0.4895, 0.93, 0.0564], ["H", "2i", 0.1787, 0.8465, 0.9984], ["H", "2i", 0.2188, 0.0827, 0.7985], ["H", "2i", 0.3528, 0.7455, 0.1607], ["H", "2i", 0.4309, 0.226, 0.7613], ["F", "2i", -0.0033, 0.0797, 0.214], ["F", "2i", 0.0198, 0.7325, 0.2437], ["F", "2i", 0.0846, 0.2997, 0.4816], ["F", "2i", 0.1187, 0.8923, 0.4319], ["F", "2i", 0.2896, 0.4961, 0.323], ["F", "2i", 0.3109, 0.6062, 0.7183], ["F", "2i", 0.3689, 0.9566, 0.4747], ["F", "2i", 0.3831, 0.3935, 0.0779], ["F", "2i", 0.3999, 0.6494, 0.4413], ["F", "2i", 0.5032, 0.203, 0.2968]], "relaxed_in": "r²SCAN+rVV10", "starting_structure": "a measured one from the Crystallography Open Database"}, "ground_state": {"method": "r²SCAN+rVV10", "program": "our DFT code", "energy_above_hull_meV_per_atom": 406, "magnetic_order": "none"}, "notes_on_the_results": {"notes": ["What a shell has below the lowest energy that is counted, as in the 2s bands of N, O and F, is left out, so its count can be short. That limit may run through a band here, so the marks and centres of C 2p and H 1s may depend on it.", "The remaining notes are on the crystal's structure and ground state.", "Its volume ends 6% smaller than in the measured structure from which it began. The calculation leaves out thermal and zero-point expansion."]}, "run_times": {"this_property": ["Our DFT code, r²SCAN+rVV10 single point with density of states (66 atoms, 3×3×3 k-mesh, 294-point k-mesh for the density of states): 8.8 min on 16 vCPUs (Intel Xeon)."]}}